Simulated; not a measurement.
{"formula": "Ba7Nb(BO3)6", "space_group": "R-3", "property": "band gap", "method": {"name": "HSE06, without phonons or spin–orbit coupling", "program": "dft", "known_error": "In our one test on a magnet of a 4d or 5d metal HSE06's gap was about 2 eV wider than the measured one, and in 44 magnetic insulators of 3d metals it missed by 0.7 eV on average."}, "notes": ["An atomic sphere holds only a third to three quarters of a 4d or 5d ion's spin.", "Coordinates of k are in the reciprocal axes of the conventional cell.", "The remaining notes are on the crystal's structure and ground state.", "r²SCAN can choose the wrong magnetic order, or give one to a crystal that really has none."], "caution": "The crystal's structure or ground state is in some doubt; see the notes after the results.", "structure": {"cell": {"a": 13.136, "c": 9.599}, "sites": [["Ba", "3a", 0, 0, 0], ["Ba", "18f", 0.0384, 0.4677, 0.3057], ["Nb", "3b", 0, 0, 0.5], ["B", "18f", 0.0582, 0.1936, 0.2513], ["O", "18f", -0.0043, 0.7468, 0.7949], ["O", "18f", 0.0377, 0.1502, 0.3899], ["O", "18f", 0.0417, 0.8656, 0.1717]], "relaxed_in": "r²SCAN", "starting_structure": "a guess, made by putting other elements into another crystal's structure, and relaxing or resizing it with learned potentials"}, "values": {"band_gap_eV": 2.19, "gap_type": "direct", "valence_top_at": "zone-boundary point k = (0.5, 0.5, 0)", "conduction_bottom_at": "zone-boundary point k = (0.5, 0.5, 0)", "least_direct_gap_eV": 2.19, "sizes_of_the_largest_moments_within_atomic_spheres_μB": {"Nb": 0.52}}, "ground_state": {"method": "r²SCAN", "program": "dft", "energy_above_hull_meV_per_atom": 9, "band_gap_eV": 0.87, "magnetic_order": "ferromagnetic", "kind_of_order_is_decided_in_this_method": false}, "notes_on_the_results": {"notes": ["Both edges belong to the majority spin.", "The valence bands are as high at a point near k = (0, 0, 0.67), to within 0.01 eV.", "The remaining notes are on the crystal's structure and ground state.", "The magnetic order is undecided, since the lowest states are too close to rank with confidence. The spins lie 8.2 Å or more apart and hardly couple, so they would be paramagnetic at all but the lowest temperatures."]}, "run_times": {"this_property": ["HSE06 single point with band energies (32 atoms, 3×3×3 k-mesh, bands at 4 k-points, spin-polarised): 1.7 min on 16 vCPUs (AMD EPYC)."]}}